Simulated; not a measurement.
{"formula": "BaMnGe2S6", "space_group": "C2/c", "property": "magnetic ordering temperature, exchange couplings and magnons", "method": {"name": "r²SCAN fit to collinear orders' energies, with a classical Monte Carlo", "program": "The DFT code and UppASD 6.0.2", "known_error": "On insulators in our tests, it came within a quarter of the measured ordering temperature for 8 of 17, and was mostly too high."}, "notes": ["The couplings are from the energies of collinear orders, with the relaxed crystal held. 12 runs were made, in cells of up to 40 atoms. The k-meshes have 12 to 24 points.", "The Curie–Weiss temperature is much rougher than an ordering temperature, and can have the wrong sign where couplings compete.", "A coupling's neighbours are the number of such pairs that an atom of its first site has, on average.", "With the same couplings, quantum spins S would have mean-field and Curie–Weiss temperatures (S + 1)/S times as large as these classical ones.", "For Cr, Mn, Fe and Ni, r²SCAN's couplings are about 1.2 to 2.2 times too strong (judging by Alaei et al., arXiv:2504.15764). Classical spins order too low, which partly hides that in the temperature.", "The remaining notes are on the crystal's structure and ground state.", "r²SCAN can choose the wrong magnetic order, or give one to a crystal that really has none."], "caution": "Some of these results are doubtful; see the notes after them.", "values": {"neel_temperature_K": null, "mean_field_temperature_K": 66, "curie_weiss_temperature_K": -100, "model_keeps_the_order": true, "magnon_bandwidth_meV": 8.6, "mean_spins_with_what_they_induce_μB": {"Mn": 5.0}, "chief_couplings": [{"pair": "Mn–Mn", "distance_Å": 4.23, "neighbours": 2, "spins": "opposed", "J_meV": -7.93}, {"pair": "Mn–Mn", "distance_Å": 7.0, "neighbours": 2, "spins": "parallel", "J_meV": -2.16}, {"pair": "Mn–Mn", "distance_Å": 8.55, "neighbours": 4, "spins": "opposed", "J_meV": -1.4}]}, "structure": {"cell": {"a": 12.647, "b": 11.496, "c": 6.842, "beta": 108.01}, "sites": [["Ba", "4e", 0, 0.1956, 0.25], ["Mn", "4e", 0, 0.608, 0.25], ["Ge", "8f", 0.2174, 0.0929, 0.7749], ["S", "8f", 0.1026, 0.4297, 0.129], ["S", "8f", 0.1311, 0.0285, 0.0011], ["S", "8f", 0.1573, 0.2688, 0.6886]], "relaxed_in": "r²SCAN", "starting_structure": "a calculated one from the Alexandria database"}, "ground_state": {"method": "r²SCAN", "program": "dft", "energy_above_hull_meV_per_atom": 48, "magnetic_order": "antiferromagnetic"}, "notes_on_the_results": {"notes": ["They are fitted to E = −Σ J e·e over pairs of unit vectors, so a positive J favours parallel spins. There are 4 couplings, out to 8.5 Å, which take in those of longer bonds. Of the couplings, 1 is too small to tell from none, and taken as none. The fit misses the energies by 0.36 meV per spin, where those energies span 21 meV per spin. So large a misfit could hide weak couplings that matter, so the results are rough.", "All of one atom's couplings add up to: Mn +17.2 meV. In such a sum each counts as positive where it favours this order. In the model, parallel spins lie 21 meV per spin above this order, with the structure held.", "This order isn't quite stable in the model, but cooling it in UppASD finds nothing that is lower by a thousandth of its energy.", "In a classical Monte Carlo (UppASD) it orders at 21 K, against 66 K in mean field. In two directions or three the order has next to no stiffness against a slow twist, since its couplings are weak there, or cancel. The Monte Carlo's figure then rests on what little holds the order together, and on the shape of the sample that was simulated, so it isn't given as a value. Whether and where the real crystal orders would also depend on quantum fluctuations and on the anisotropy, which is left out.", "The magnons are from linear spin-wave theory without anisotropy, and long waves travel at 4.5 km/s in the fastest direction. The long waves' speed in the slowest direction couldn't be settled. But the long waves depend too much on distant couplings for that to be given as a value.", "The remaining notes are on the crystal's structure and ground state.", "Without a U, the gap in r²SCAN of a compound with moments on an open d shell can be several times too narrow."]}, "run_times": {"this_property": ["r²SCAN single point, 10 runs (40 atoms, 12 k-points, spin-polarised): 12 to 16 s each on 16 vCPUs (AMD EPYC), summing to 2.4 min.", "r²SCAN single point, 2 runs (20 atoms, 24 k-points, spin-polarised): 26 to 31 s each on 4 vCPUs (AMD EPYC).", "UppASD, classical Heisenberg Monte Carlo temperature scan with the model's ground state and spin waves (4 spins and 16 couplings per cell, supercells of some thousands of spins): 28 s on 16 vCPUs (AMD EPYC).", "Together these used 50 vCPU-minutes."]}}